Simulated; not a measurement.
{"formula": "MgSnGe2O6", "space_group": "C2/c", "property": "orbital make-up of the electronic states", "method": {"name": "r²SCAN, with Löwdin's projections of the states", "program": "our DFT code", "known_error": "In our tests on 61 crystals, our DFT code and VASP agreed within 0.05 eV on a centre and 1 point on a share nine times in ten, but another choice of orbitals often changes a share by 10 to 60% of itself, and typically moves a centre by 0.1 eV, or by 0.3 for an early metal's d and 0.7 for a metal's p."}, "notes": ["Our DFT code projects the states on free atoms' orbitals, made orthogonal by Löwdin's method, and our own script averages over energy, so counts and shares are approximate.", "A shell's centre is the mean energy of the middle 80% of its filled states, over all its element's atoms, and its marks are the means around their 10% and 90% points. Its count includes its share of the bonds, so a formally empty shell has one too.", "What a shell has below the lowest energy that is counted, as in the 2s bands of N, O and F, is left out, so its count can be short.", "Energies are from the valence-band top, and states are counted down to −12 eV, or −17 for Sn 5s and Ge 4s. A shell may have gaps between its marks, so its centre is a mean and needn't be a level. Weight in a distant band can pull a mark far out, and the centre too.", "The shares of the highest filled and the lowest empty state are means over any states that are degenerate with them. Those within 0.3 eV can differ, since a flatter band nearby can outweigh that state.", "The rest of the states lies in shells that aren't named, such as most elements' outer s, or in no orbital, as between the atoms. Most metals' empty p shells aren't projected on, so their neighbours' counts and shares take in part of that weight.", "These states are calculated without spin–orbit coupling, which would split Sn 5p.", "The remaining notes are on the crystal's structure and ground state.", "The gap in r²SCAN is typically 20 to 30% too narrow, by our tests."], "values": {"filled_shells": {"Sn 5s": {"electrons_per_atom": 1.6, "centre_eV": -3.7, "lower_mark_eV": -8.1, "upper_mark_eV": -0.2}, "Sn 5p": {"electrons_per_atom": 1.1, "centre_eV": -3.47, "lower_mark_eV": -6.4, "upper_mark_eV": -0.3}, "Ge 4s": {"electrons_per_atom": 0.5, "centre_eV": -8.9, "lower_mark_eV": -10.3, "upper_mark_eV": -5.8}, "Ge 4p": {"electrons_per_atom": 1.0, "centre_eV": -5.61, "lower_mark_eV": -7.8, "upper_mark_eV": -3.5}, "O 2p": {"electrons_per_atom": 5.1, "centre_eV": -3.93, "lower_mark_eV": -7.4, "upper_mark_eV": -2.2}}, "shares_within_0.3_eV_of_the_valence_band_top_percent": {"Sn 5s": 43, "O 2p": 37, "Sn 5p": 14, "Ge 4p": 2, "Ge 4s": 1, "the rest": 4}, "shares_within_0.3_eV_of_the_conduction_band_bottom_percent": {"Sn 5p": 35, "Ge 4s": 19, "O 2p": 19, "Ge 4p": 7, "the rest": 19}, "shares_of_the_highest_filled_state_percent": {"Sn 5s": 47, "O 2p": 33, "Sn 5p": 14, "Ge 4p": 1, "the rest": 4}, "shares_of_the_lowest_empty_state_percent": {"Sn 5p": 42, "Ge 4s": 18, "O 2p": 18, "Ge 4p": 7, "the rest": 16}}, "structure": {"cell": {"a": 10.766, "b": 9.971, "c": 5.628, "beta": 108.81}, "sites": [["Mg", "4e", 0, 0.2109, 0.25], ["Sn", "4e", 0, 0.6352, 0.25], ["Ge", "8f", 0.2193, 0.0968, 0.7034], ["O", "8f", 0.0884, 0.2084, 0.6151], ["O", "8f", 0.1333, 0.3243, 0.1586], ["O", "8f", 0.1862, 0.0334, 0.3892]], "relaxed_in": "r²SCAN", "starting_structure": "a calculated one from the Alexandria database"}, "ground_state": {"method": "r²SCAN", "program": "our DFT code", "energy_above_hull_meV_per_atom": 109, "magnetic_order": "none"}, "run_times": {"this_property": ["Our DFT code, r²SCAN single point with density of states (20 atoms, 80 k-points, 704-point k-mesh for the density of states): 33 s on 16 vCPUs (AMD EPYC)."]}}